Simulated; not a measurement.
{"formula": "SrAgZn2Sn", "space_group": "Imm2", "property": "Bader charges", "method": {"name": "r²SCAN, with Bader's analysis of the density", "program": "our DFT code", "known_error": "In our tests on over 100 crystals, our DFT code's and VASP's mean charges of an element differed by 0.01 e in the median, and by about 0.3 e at most, in perchlorates, where our DFT code's match a calculation with all the electrons."}, "notes": ["Sites are numbered by element in the order of the structure's list, and are given only where an element's atoms differ by 0.05 e or more.", "A Bader charge is not an oxidation state: in a salt it's usually smaller, and in an alloy it also counts how the atoms share the space.", "Our own script averages the atoms' charges, and gives any maximum of the density on a bond between two like atoms of a non-metal or metalloid to those atoms.", "Electrons between the atoms, as in an electride, count as an atom's unless the density has a maximum there.", "The values leave out spin–orbit coupling."], "structure": {"cell": {"a": 4.539, "b": 4.607, "c": 10.913}, "sites": [["Sr", "2a", 0, 0, 0], ["Ag", "2b", 0, 0.5, 0.2425], ["Zn", "2a", 0, 0, 0.6252], ["Zn", "2b", 0, 0.5, 0.7392], ["Sn", "2a", 0, 0, 0.3804]], "relaxed_in": "r²SCAN", "starting_structure": "a calculated one from the Alexandria database"}, "values": {"mean_charges_e": {"Sr": 1.4, "Ag": -0.51, "Zn": -0.17, "Sn": -0.55}, "charges_of_unlike_sites_e": {"Zn1": -0.21, "Zn2": -0.13}, "mean_basin_volumes_Å3": {"Sr": 20.1, "Ag": 24.0, "Zn": 19.9, "Sn": 30.2}}, "ground_state": {"method": "r²SCAN", "program": "our DFT code", "energy_above_hull_meV_per_atom": 78, "magnetic_order": "none"}, "run_times": {"this_property": ["Our DFT code, r²SCAN single point with Bader charges (5 atoms, 864 k-points): 34 s on 4 vCPUs (AMD EPYC)."]}}